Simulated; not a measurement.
{"formula": "CuAl5Se8", "space_group": "P-42m", "property": "spin–orbit splittings at the band edges", "method": {"name": "r²SCAN with spin–orbit coupling", "program": "dft", "known_error": "In our tests on 11 semiconductors with no atom heavier than tellurium, r²SCAN's split-off energies were typically 5% under the measured ones (in Carrier and Wei, arXiv:cond-mat/0403409), while its gaps are usually too narrow, and its spin splittings have had only one test against measurement (Sakano et al., arXiv:1205.3005)."}, "notes": ["The bands, and so the gap, were made self-consistent with spin–orbit coupling, with no atom moved.", "The remaining notes are on the crystal's structure and ground state.", "r²SCAN puts Cu's and Ag's filled d levels too high, so such a compound's gap is typically 0.6 to 1.1 eV too narrow, and can close."], "caution": "The crystal's structure or ground state is in some doubt; see the notes after the results.", "values": {"r²SCAN_gap_without_the_coupling_eV": 1.6, "r²SCAN_gap_with_the_coupling_eV": 1.59, "valence_top_at": "A", "conduction_bottom_at": "Γ", "valence_spin_splitting_meV": 0, "valence_spin_splitting_coefficient_α_eV_Å": "under 0.05", "conduction_spin_splitting_meV": 0, "conduction_spin_splitting_coefficient_α_eV_Å": "under 0.05"}, "structure": {"cell": {"a": 5.46, "c": 11.188}, "sites": [["Cu", "1a", 0, 0, 0], ["Al", "1b", 0.5, 0.5, 0.5], ["Al", "4m", 0, 0.5, 0.2462], ["Se", "4n", 0.2391, 0.2391, 0.3827], ["Se", "4n", 0.2575, 0.2575, 0.8759]], "relaxed_in": "r²SCAN", "starting_structure": "a guess, made by putting other elements into another crystal's structure, and relaxing or resizing it with learned potentials"}, "ground_state": {"method": "r²SCAN", "program": "dft", "energy_above_hull_meV_per_atom": 8, "magnetic_order": "none"}, "notes_on_the_results": {"notes": ["Without the coupling, neither edge is a threefold level that lies clear of the other bands, so no split-off energy is given.", "Spins at the valence edge: the band's two branches lie within 1 meV of each other. Near A they have no splitting that is linear in k, or one with a coefficient under 0.05 eV Å. The fit gives about 0.006, which is too small to be resolved here.", "Spins at the conduction edge: the band's two branches lie within 1 meV of each other. Near Γ they have no splitting that is linear in k, or one with a coefficient under 0.05 eV Å. The fit gives about 0.044, which is too small to be resolved here.", "The remaining notes are on the crystal's structure and ground state.", "The crystal lies 8 meV per atom above another structure of this formula, one built by analogy with a form of CuIn₅Te₈, in space group C2."]}, "run_times": {"this_property": ["r²SCAN+SOC single point with band energies (14 atoms, 32 k-points, with a search for the band edges over many further k-points): 58 s on 16 vCPUs (AMD EPYC)."]}}